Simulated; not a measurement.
{"formula": "Pd12Ga3Al", "space_group": "P4/mmm", "property": "optical response and colour of a metal", "method": {"name": "r²SCAN", "program": "dft", "known_error": "In our tests on 21 metals, its reflectance near 633 nm missed the measured one by 4 percentage points in the median, but by 19 to 28 in copper, TiN and AuAl₂, and in an earlier test by 38 in VN."}, "notes": ["The spectrum is that of independent particles, without local fields or spin–orbit coupling. The free electrons' damping isn't calculated, but taken as 0.1 eV. The transitions between bands are smeared by 0.1 eV, and their lifetimes, which would smooth peaks and dips, are left out.", "A reflectance is a flat surface's at normal incidence, and the colour is that of its mirror reflection in daylight. They and ε are means over polarisations. The film is free-standing and has that mean ε, and the sunlight is AM1.5G. The sphere is far smaller than the wavelength, and a value for a range is a mean over photon energy.", "The lowest plasmon is taken as the first energy at which ε₁ rises through zero with an ε₂ under 2, or under 5 if that zero is sharp."], "values": {"unscreened_plasma_energy_of_free_electrons_eV": 4.67, "least_unscreened_plasma_energy_over_polarisations_eV": 4.33, "polarisation_of_plasmon_and_onset": "across c", "lowest_plasmon_eV": null, "interband_onset_eV": null, "reflectance_percent": {"450 nm": 61, "550 nm": 66, "633 nm": 63, "650 nm": 62}, "permittivity_at_633_nm": {"ε1": -2.0, "ε2": 33}, "interband_ε2": {"0.5 eV": 42, "0.75 eV": 28, "1 eV": 23, "1.25 eV": 26, "1.5 eV": 24, "2 eV": 32, "3 eV": 14, "5 eV": 6.0}, "plasmonic_quality_−ε1/ε2_at_633_nm": 0.06, "colour_CIELAB": {"L*": 84, "a*": -3, "b*": 3, "C*": 4}, "sunlight_absorbed_by_an_opaque_piece_percent": 38, "daylight_through_a_10_nm_film_percent": 14, "width_of_hyperbolic_range_eV": 0.0, "absorption_of_a_small_sphere_in_water_um2_per_um3": {"400 to 700 nm": 13, "700 to 1350 nm": 4.8}, "mean_interband_ε2_from_800_to_2500_nm": 27}, "structure": {"cell": {"a": 3.88, "c": 15.542}, "sites": [["Pd", "1a", 0, 0, 0], ["Pd", "1b", 0, 0, 0.5], ["Pd", "2g", 0, 0, 0.2509], ["Pd", "4i", 0, 0.5, 0.1253], ["Pd", "4i", 0, 0.5, 0.3763], ["Ga", "1c", 0.5, 0.5, 0], ["Ga", "2h", 0.5, 0.5, 0.2494], ["Al", "1d", 0.5, 0.5, 0.5]], "relaxed_in": "r²SCAN", "starting_structure": "a calculated one from the Alexandria database"}, "ground_state": {"method": "r²SCAN", "program": "dft", "energy_above_hull_meV_per_atom": 60, "magnetic_order": "none"}, "notes_on_the_results": {"notes": ["The free electrons' plasma energy is 4.67 eV (4.8 across c and 4.3 along c). The plasmon is given for light polarised across c, where the crystal conducts best. That polarisation's ε₁ first rises through zero at 1.10 eV, but with an ε₂ of 26 that is too damped to count as a plasmon. That polarisation has no plasmon up to 24 eV.", "Up to 8 eV, the mean ε₂ of the transitions between bands has a local peak of 35 at 1.8 eV. For light polarised across c, the ε₂ of the transitions between bands is already over 1 at 0.3 eV, the lowest energy that is looked at, so no onset is given.", "The absorption of a small sphere of it in water has no strong, clear peak between 0.5 and 5 eV, but rises to 87 μm² per μm³ by 5 eV. The sphere's plasmon needs ε₁ near −3.5 and a small ε₂.", "From 7.59 eV to 7.88 eV, ε₁ is negative for one polarisation and positive for another, and that is the widest of several such stretches. But to count as hyperbolic it has to be larger in size than ε₂ in both, and no such range is 0.05 eV wide. Within that stretch it comes nearest at 7.68 eV, where ε is −0.10 + 3.6i across c and 0.06 + 3.5i along c."]}, "run_times": {"this_property": ["r²SCAN single point with independent-particle optics (16 atoms, 256 k-points, 128-point k-mesh for the optics, 263 bands, k·p interpolation between the k-points): 4.0 min on 4 vCPUs (Intel Xeon)."]}}